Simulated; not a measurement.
{"series": "dissociative adsorption, as the face changes (reaction: PH₂C(CH₃)₃(g) → PH₂* + C(CH₃)₃*; crystal: Ge; cover of the other sites: H)", "what_changes": "the face", "about": "These values are gathered from the members' own records, and the series may have further members that aren't given here. A pair of members is compared in the methods that have both. The methods disagree on it if two put it in opposite orders, each by more than any stated margin, and it's otherwise too close to tell if one is within that margin. Signs are counted likewise. A percentage is null where the mean size is within the margin. Agreement between methods doesn't show that they're right.", "quantities": [{"quantity": "the adsorption energy, in eV", "methods_and_checks": ["Plane-wave PAW DFT on slabs in the DFT code, with no zero-point terms. A learned potential proposed the structures, r²SCAN+rVV10 converged them, and any other method is a single point on those. This sort of step missed our check against measurements. Against 3 measured activation energies of hydrides' and HCl's sticking on Si(001) and Ge(001), with zero-point terms added and the lowest of our mechanisms for each, r²SCAN+rVV10 was off by 0.33 eV on average (98% of their mean size), and too low in each. On the same structures the error was 0.26 eV (77%) in HSE06-D3(BJ), 0.21 eV (62%) in rev-vdW-DF2, 0.19 eV (57%) in RPBE. An apparent activation energy of sticking is only a rough measure of the saddle's energy from the gas. RPBE has no dispersion term, so can put a state that dispersion binds, as it does a large adsorbed molecule, far too high. The methods' agreement is therefore also counted without it."], "members": [{"member": "(001)-2×1, at the two atoms of one dimer (bare Ge and bare Ge)", "r²SCAN+rVV10": -1.51, "HSE06-D3(BJ)": -1.67, "rev-vdW-DF2": -1.3, "RPBE": -0.49}, {"member": "(110), at two bonded surface atoms (bare Ge and bare Ge)", "r²SCAN+rVV10": -1.37, "HSE06-D3(BJ)": -1.57, "rev-vdW-DF2": -1.12, "RPBE": -0.25}], "agreement": {"margin": 0.03, "all methods but RPBE": {"on_each_member's_sign": {"agree": 2, "disagree": 0}, "on_each_pair's_order": {"agree": 1, "disagree": 0}}, "all methods": {"on_each_member's_sign": {"agree": 2, "disagree": 0}, "on_each_pair's_order": {"agree": 1, "disagree": 0}}, "HSE06-D3(BJ) against r²SCAN+rVV10": {"on_each_member's_sign": {"agree": 2, "disagree": 0}, "on_each_pair's_order": {"agree": 1, "disagree": 0}, "mean_difference": -0.18, "mean_absolute_difference_as_percent_of_the_mean_size": 12.5, "mean_absolute_difference_in_changes_between_members_as_percent_of_their_mean_size": 28.6}, "rev-vdW-DF2 against r²SCAN+rVV10": {"on_each_member's_sign": {"agree": 2, "disagree": 0}, "on_each_pair's_order": {"agree": 1, "disagree": 0}, "mean_difference": 0.23, "mean_absolute_difference_as_percent_of_the_mean_size": 16.0, "mean_absolute_difference_in_changes_between_members_as_percent_of_their_mean_size": 28.6}, "RPBE against r²SCAN+rVV10": {"on_each_member's_sign": {"agree": 2, "disagree": 0}, "on_each_pair's_order": {"agree": 1, "disagree": 0}, "mean_difference": 1.07, "mean_absolute_difference_as_percent_of_the_mean_size": 74.3, "mean_absolute_difference_in_changes_between_members_as_percent_of_their_mean_size": 71.4}}}, {"quantity": "the reaction energy, in eV", "methods_and_checks": ["Plane-wave PAW DFT on slabs in the DFT code, with no zero-point terms. A learned potential proposed the structures, r²SCAN+rVV10 converged them, and any other method is a single point on those. This sort of step missed our check against measurements. Against 3 measured activation energies of hydrides' and HCl's sticking on Si(001) and Ge(001), with zero-point terms added and the lowest of our mechanisms for each, r²SCAN+rVV10 was off by 0.33 eV on average (98% of their mean size), and too low in each. On the same structures the error was 0.26 eV (77%) in HSE06-D3(BJ), 0.21 eV (62%) in rev-vdW-DF2, 0.19 eV (57%) in RPBE. An apparent activation energy of sticking is only a rough measure of the saddle's energy from the gas. RPBE has no dispersion term, so can put a state that dispersion binds, as it does a large adsorbed molecule, far too high. The methods' agreement is therefore also counted without it."], "members": [{"member": "(001)-2×1, at the two atoms of one dimer (bare Ge and bare Ge)", "r²SCAN+rVV10": -2.06, "HSE06-D3(BJ)": -2.22, "rev-vdW-DF2": -1.65, "RPBE": -0.74}, {"member": "(110), at two bonded surface atoms (bare Ge and bare Ge)", "r²SCAN+rVV10": -1.49, "HSE06-D3(BJ)": -1.7, "rev-vdW-DF2": -1.04, "RPBE": 0.15}], "agreement": {"margin": 0.03, "all methods but RPBE": {"on_each_member's_sign": {"agree": 2, "disagree": 0}, "on_each_pair's_order": {"agree": 1, "disagree": 0}}, "all methods": {"on_each_member's_sign": {"agree": 1, "disagree": 1}, "on_each_pair's_order": {"agree": 1, "disagree": 0}}, "HSE06-D3(BJ) against r²SCAN+rVV10": {"on_each_member's_sign": {"agree": 2, "disagree": 0}, "on_each_pair's_order": {"agree": 1, "disagree": 0}, "mean_difference": -0.185, "mean_absolute_difference_as_percent_of_the_mean_size": 10.4, "mean_absolute_difference_in_changes_between_members_as_percent_of_their_mean_size": 8.8}, "rev-vdW-DF2 against r²SCAN+rVV10": {"on_each_member's_sign": {"agree": 2, "disagree": 0}, "on_each_pair's_order": {"agree": 1, "disagree": 0}, "mean_difference": 0.43, "mean_absolute_difference_as_percent_of_the_mean_size": 24.2, "mean_absolute_difference_in_changes_between_members_as_percent_of_their_mean_size": 7.0}, "RPBE against r²SCAN+rVV10": {"on_each_member's_sign": {"agree": 1, "disagree": 1}, "on_each_pair's_order": {"agree": 1, "disagree": 0}, "mean_difference": 1.48, "mean_absolute_difference_as_percent_of_the_mean_size": 83.4, "mean_absolute_difference_in_changes_between_members_as_percent_of_their_mean_size": 56.1}}}]}